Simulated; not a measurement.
{"material": "WS₂ on Mo₀.₅W₀.₅Se₂", "family": "stacked monolayers of transition-metal dichalcogenides", "design": {"first": "Mo0.5W0.5Se2", "second": "WS2"}, "what": "The band offsets of one monolayer on another. The barrier for an electron is the second sheet's conduction edge less the first's, and for a hole the first's valence edge less the second's. Where a sheet's two faces are of different elements, the one named last faces the other sheet. A polar sheet's free structure may be given either way up. No sheet's stability was tested. Structures are Cartesian, in Å.", "method": "Each free sheet is relaxed in r²SCAN+rVV10 within its structure type, after a rough relaxation in PBEsol. Its band edges against the vacuum are HSE06's, with r²SCAN's shift by spin–orbit coupling. A slightly strained common cell, relaxed in r²SCAN+rVV10, adds the dipole that joining makes. It stands for a twisted or incommensurate stack, on which the spacing and binding depend. The sheets' mixing of states and screening of each other are left out, as are excitons, and an alloy is one ordered cell. All is in VASP, without spin polarisation.", "check_against_measurements": {"summary": "Five measured barriers for electrons, all between dichalcogenides of Mo, W or Pt, were missed by 0.07 eV on average, and the difference between two that share a sheet by 0.13 eV, against 0.29 for predicting no change. Three are differences of excitons' energies that neglect their binding, so are probably too small (Baranowski 2017, Catanzaro 2023, Zhao 2024), one is converted from a valence offset (Li 2021, with Goryca 2019's gaps), and the only one from tunnelling spectra was missed by 0.26 eV (Zhang 2025). No polar sheet, no sheet of Zr, Hf or Pd, and no gap or binding energy was checked.", "properties": {"barrier for electrons": {"bar": "missed, with only five measured junctions and four independent changes, where it asks for six of each (their error in a change was 0.13 eV, against 0.29 for predicting none)", "least_change_taken_as_resolved": "0.3 eV"}}, "failed": {"barrier for holes": "an error in a change of 1.12 eV, against a bar of 0.35 and 1.07 for predicting no change, mostly through three doubtful measurements among nine"}}, "caution": "Some of these results are doubtful; see the notes after them.", "first": {"name": "Mo0.5W0.5Se2", "formula": "MoWSe4", "structure_type": "trigonal prisms, with the metals ordered in a 2×2 cell", "edges_against_the_facing_vacuum_eV": {"r2SCAN": {"valence": -5.431, "conduction": -3.841}, "HSE06": {"valence": -5.625, "conduction": -3.689}, "HSE06_with_spin_orbit_shift": {"valence": -5.459, "conduction": -3.7}}, "edges_in_this_cell's_zone": ["K", "K"], "gap_eV": 1.759, "least_direct_gap_eV": 1.759, "vacuum_rise_from_far_to_facing_side_eV": -0.0, "before_relaxing": {"symbols": ["Se", "Mo", "Se", "Se", "Mo", "Se", "Se", "W", "Se", "Se", "W", "Se"], "cell": [[6.7072, 0.0, 0.0], [-3.3536, 5.808606, 0.0], [0.0, 0.0, 17.349461]], "positions": [[-0.0, 1.936202, 7.0], [0.0, 0.0, 8.674731], [-0.0, 1.936202, 10.349461], [-1.6768, 4.840505, 7.0], [-1.6768, 2.904303, 8.674731], [-1.6768, 4.840505, 10.349461], [3.3536, 1.936202, 7.0], [3.3536, 0.0, 8.674731], [3.3536, 1.936202, 10.349461], [1.6768, 4.840505, 7.0], [1.6768, 2.904303, 8.674731], [1.6768, 4.840505, 10.349461]]}, "relaxed": {"symbols": ["Se", "Mo", "Se", "Se", "Mo", "Se", "Se", "W", "Se", "Se", "W", "Se"], "cell": [[6.614551, 0.000337, 0.0], [-3.306984, 5.727864, 0.0], [0.0, 0.0, 17.327171]], "positions": [[0.001063, 1.909902, 7.0], [0.004813, 0.002779, 8.663585], [0.001063, 1.909902, 10.327171], [-1.652429, 4.773834, 7.0], [-1.648679, 2.866711, 8.663585], [-1.652429, 4.773834, 10.327171], [3.306635, 1.909087, 7.002465], [-0.004978, 5.72499, 8.663585], [3.306635, 1.909087, 10.324706], [1.653143, 4.773019, 7.002465], [1.648514, 2.861058, 8.663585], [1.653143, 4.773019, 10.324706]]}}, "second": {"name": "WS2", "formula": "WS2", "structure_type": "trigonal prisms, like MoS₂", "edges_against_the_facing_vacuum_eV": {"r2SCAN": {"valence": -5.894, "conduction": -3.929}, "HSE06": {"valence": -6.093, "conduction": -3.777}, "HSE06_with_spin_orbit_shift": {"valence": -5.878, "conduction": -3.834}}, "edges_in_this_cell's_zone": ["K", "K"], "gap_eV": 2.044, "least_direct_gap_eV": 2.044, "vacuum_rise_from_far_to_facing_side_eV": -0.0, "before_relaxing": {"symbols": ["S", "W", "S"], "cell": [[3.1702, 0.0, 0.0], [-1.5851, 2.745474, 0.0], [0.0, 0.0, 17.166287]], "positions": [[0.0, 1.830316, 7.0], [0.0, 0.0, 8.583144], [0.0, 1.830316, 10.166287]]}, "relaxed": {"symbols": ["S", "W", "S"], "cell": [[3.173337, 0.0, 0.0], [-1.586668, 2.74819, 0.0], [0.0, 0.0, 17.126216]], "positions": [[-0.0, 1.832127, 7.0], [-0.0, 0.0, 8.563108], [-0.0, 1.832127, 10.126216]]}}, "alignment": "type II, with electrons in WS₂ and holes in Mo₀.₅W₀.₅Se₂, 1.64 eV apart", "barriers_from_first_into_second_eV": {"electron": -0.115, "hole": 0.4}, "stack": {"principal_strains": [[-0.0006, -0.0007], [0.0007, 0.0006]], "spacing_A": 3.495, "rigid_binding_meV_per_A2": 17.64, "rise_of_second_sheet_by_the_dipole_eV": 0.019, "before_relaxing": {"symbols": ["Se", "Mo", "Se", "Se", "Mo", "Se", "Se", "W", "Se", "Se", "W", "Se", "Se", "Mo", "Se", "Se", "Mo", "Se", "Se", "W", "Se", "Se", "W", "Se", "Se", "Mo", "Se", "Se", "Mo", "Se", "Se", "W", "Se", "Se", "W", "Se", "S", "W", "S", "S", "W", "S", "S", "W", "S", "S", "W", "S", "S", "W", "S", "S", "W", "S", "S", "W", "S", "S", "W", "S", "S", "W", "S", "S", "W", "S", "S", "W", "S", "S", "W", "S", "S", "W", "S"], "cell": [[11.44885, 0.0, 0.0], [5.72392, 9.915285, 0.0], [0.0, 0.0, 23.792387]], "positions": [[7.632619, 9.91432, 7.0], [5.726697, 9.910476, 8.663585], [7.632619, 9.91432, 10.327171], [4.770827, 1.651582, 7.0], [2.864905, 1.647738, 8.663585], [4.770827, 1.651582, 10.327171], [7.631804, 6.610927, 7.002465], [5.721384, 0.005266, 8.663585], [7.631804, 6.610927, 10.324706], [10.493932, 8.263475, 7.002465], [8.583176, 8.268004, 8.663585], [10.493932, 8.263475, 10.324706], [7.632956, 3.30413, 7.0], [5.727034, 3.300285, 8.663585], [7.632956, 3.30413, 10.327171], [10.495084, 4.956677, 7.0], [8.589162, 4.952833, 8.663585], [10.495084, 4.956677, 10.327171], [7.632141, 0.000737, 7.002465], [11.445641, 3.310361, 8.663585], [7.632141, 0.000737, 10.324706], [10.494269, 1.653285, 7.002465], [8.583512, 1.657813, 8.663585], [10.494269, 1.653285, 10.324706], [13.357212, 6.609225, 7.0], [11.45129, 6.60538, 8.663585], [13.357212, 6.609225, 10.327171], [4.770491, 8.261773, 7.0], [14.313418, 8.257928, 8.663585], [4.770491, 8.261773, 10.327171], [13.356397, 3.305832, 7.002465], [5.721047, 6.615456, 8.663585], [13.356397, 3.305832, 10.324706], [4.769676, 4.95838, 7.002465], [14.307769, 4.962908, 8.663585], [4.769676, 4.95838, 10.324706], [14.840935, 6.017475, 16.792387], [15.281184, 7.797142, 15.229279], [14.840935, 6.017475, 13.666171], [11.758513, 6.78019, 16.792387], [12.198763, 8.559857, 15.229279], [11.758513, 6.78019, 13.666171], [12.639349, 3.729333, 16.792387], [13.079599, 5.509, 15.229279], [12.639349, 3.729333, 13.666171], [8.676092, 7.542904, 16.792387], [9.116341, 9.322571, 15.229279], [8.676092, 7.542904, 13.666171], [9.556928, 4.492047, 16.792387], [9.997177, 6.271714, 15.229279], [9.556928, 4.492047, 13.666171], [10.437764, 1.44119, 16.792387], [10.878013, 3.220857, 15.229279], [10.437764, 1.44119, 13.666171], [6.474506, 5.254761, 16.792387], [6.914756, 7.034428, 15.229279], [6.474506, 5.254761, 13.666171], [7.355343, 2.203904, 16.792387], [7.795592, 3.983571, 15.229279], [7.355343, 2.203904, 13.666171], [13.960098, 9.068332, 16.792387], [8.676428, 0.932714, 15.229279], [13.960098, 9.068332, 13.666171], [4.272921, 2.966619, 16.792387], [4.713171, 4.746285, 15.229279], [4.272921, 2.966619, 13.666171], [10.877677, 9.831047, 16.792387], [5.594007, 1.695428, 15.229279], [10.877677, 9.831047, 13.666171], [2.071336, 0.678476, 16.792387], [2.511585, 2.458143, 15.229279], [2.071336, 0.678476, 13.666171], [5.59367, 8.305618, 16.792387], [0.31, 0.17, 15.229279], [5.59367, 8.305618, 13.666171]]}, "relaxed": {"symbols": ["Se", "Mo", "Se", "Se", "Mo", "Se", "Se", "W", "Se", "Se", "W", "Se", "Se", "Mo", "Se", "Se", "Mo", "Se", "Se", "W", "Se", "Se", "W", "Se", "Se", "Mo", "Se", "Se", "Mo", "Se", "Se", "W", "Se", "Se", "W", "Se", "S", "W", "S", "S", "W", "S", "S", "W", "S", "S", "W", "S", "S", "W", "S", "S", "W", "S", "S", "W", "S", "S", "W", "S", "S", "W", "S", "S", "W", "S", "S", "W", "S", "S", "W", "S", "S", "W", "S"], "cell": [[11.44885, 0.0, 0.0], [5.72392, 9.915285, 0.0], [0.0, 0.0, 23.950542]], "positions": [[7.632483, 9.914344, 7.0], [5.726495, 9.909667, 8.66345], [7.632085, 9.911208, 10.327686], [4.770687, 1.65178, 7.000422], [2.865599, 1.646864, 8.66421], [4.77153, 1.650306, 10.331929], [7.631759, 6.610765, 7.00345], [5.720502, 0.005956, 8.665627], [7.631216, 6.610371, 10.329138], [10.493917, 8.263394, 7.003471], [8.582853, 8.267771, 8.665378], [10.494155, 8.262381, 10.329987], [7.632902, 3.30419, 7.000221], [5.727137, 3.300203, 8.66538], [7.633612, 3.30707, 10.33083], [10.495099, 4.956633, 7.000165], [8.589566, 4.952967, 8.664753], [10.497647, 4.958756, 10.33014], [7.63221, 0.000842, 7.003272], [11.445967, 3.311727, 8.664806], [7.630358, 0.002429, 10.327492], [10.494295, 1.653268, 7.002848], [8.58243, 1.659331, 8.665079], [10.494782, 1.654355, 10.322295], [13.357245, 6.609351, 7.000423], [11.451829, 6.605462, 8.664383], [13.356553, 6.609931, 10.332144], [4.770464, 8.261888, 7.000125], [14.31274, 8.257867, 8.664268], [4.766666, 8.261692, 10.328615], [13.356436, 3.30574, 7.003182], [5.72025, 6.615814, 8.666153], [13.359252, 3.303822, 10.325926], [4.76974, 4.958325, 7.003545], [14.307765, 4.963854, 8.666071], [4.769492, 4.957649, 10.3302], [14.840759, 6.017381, 16.949132], [15.281869, 7.796487, 15.386836], [14.842032, 6.017037, 13.822022], [11.759107, 6.780135, 16.949743], [12.198502, 8.559467, 15.385582], [11.758573, 6.779592, 13.821131], [12.639337, 3.729345, 16.949216], [13.079743, 5.509991, 15.386167], [12.636253, 3.73121, 13.825383], [8.676281, 7.542917, 16.949161], [9.116851, 9.323101, 15.386618], [8.676729, 7.544054, 13.822378], [9.557165, 4.492285, 16.949141], [9.997383, 6.271657, 15.385802], [9.55405, 4.490757, 13.824438], [10.437939, 1.44083, 16.950542], [10.877183, 3.22095, 15.387824], [10.43713, 1.440083, 13.829591], [6.474757, 5.25443, 16.949873], [6.915201, 7.034036, 15.386414], [6.473979, 5.253488, 13.821102], [7.355554, 2.204078, 16.949998], [7.795134, 3.982888, 15.38663], [7.354818, 2.201752, 13.822973], [13.959672, 9.067498, 16.949703], [8.675944, 0.931691, 15.387676], [13.96218, 9.065434, 13.8237], [4.273301, 2.96654, 16.949069], [4.71352, 4.746197, 15.386143], [4.272722, 2.968099, 13.821975], [10.877632, 9.831193, 16.948502], [5.594251, 1.695587, 15.385939], [10.878265, 9.832193, 13.821352], [2.07106, 0.678624, 16.950533], [2.511305, 2.45906, 15.38706], [2.071506, 0.68194, 13.827156], [5.594161, 8.305516, 16.949579], [0.310273, 0.169751, 15.388335], [5.596891, 8.305387, 13.825638]]}}, "notes_on_the_results": {"warnings": ["One barrier is too near zero for this method to settle the type of alignment."]}, "run_times": ["r²SCAN+rVV10 relaxation of a free sheet in VASP, on 5×5 k-points (12 atoms): 2,702 s on 16 vCPUs (Intel Xeon).", "r²SCAN and HSE06 bands of a free sheet in VASP, on 6×6 k-points (12 atoms): 463 s on 60 vCPUs (Intel Xeon).", "r²SCAN bands of a free sheet with spin–orbit coupling in VASP, on 6×6 k-points (12 atoms): 241 s on 60 vCPUs (Intel Xeon).", "r²SCAN+rVV10 relaxation of a free sheet in VASP, on 10×10 k-points (3 atoms): 177 s on 16 vCPUs (AMD EPYC).", "r²SCAN and HSE06 bands of a free sheet in VASP, on 18×18 k-points (3 atoms): 328 s on 16 vCPUs (AMD EPYC).", "r²SCAN bands of a free sheet with spin–orbit coupling in VASP, on 36×36 k-points (3 atoms): 400 s on 16 vCPUs (AMD EPYC).", "r²SCAN+rVV10 search for the stack's spacing in VASP, on 2×2 k-points (75 atoms): 752 s on 60 vCPUs (AMD EPYC).", "r²SCAN+rVV10 relaxation of the stack in VASP, on 2×2 k-points (75 atoms): 508 s on 60 vCPUs (AMD EPYC).", "r²SCAN+rVV10 energy and dipole of the stack in VASP, on 2×2 k-points (75 atoms): 364 s on 60 vCPUs (Intel Xeon).", "r²SCAN+rVV10 energy and dipole of the stack's lower sheet in VASP, on 2×2 k-points (36 atoms): 345 s on 60 vCPUs (AMD EPYC).", "r²SCAN+rVV10 energy and dipole of the stack's upper sheet in VASP, on 2×2 k-points (39 atoms): 203 s on 60 vCPUs (AMD EPYC)."]}